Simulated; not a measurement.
{"formula": "FeP2TeO8", "space_group": "P-1", "property": "refractive index and optical absorption", "method": {"name": "r²SCAN+U by independent particles, moved to HSE06's gap, without excitons, local fields, phonons or spin–orbit coupling", "program": "dft", "known_error": "We have no test on magnets, and in our tests on 54 other crystals with direct gaps over 1.2 eV, it missed the refractive index measured below the gap by 3% on average."}, "notes": ["In a magnet one shift for all transitions is crude, and those within an ion's own shell, which colour many such crystals, are missing. If p, d or f levels of Te form a band edge, spin–orbit coupling mixes them, which can brighten a weak or forbidden transition, though not one that parity forbids, and can shrink the spread between polarisations.", "Spin–orbit coupling, which is left out, narrows the band gap by an estimated 0.07 eV, and may move the onsets by as much.", "The onsets share the error of HSE06's gap. In our tests on 44 magnetic insulators of 3d metals, HSE06 missed the measured gap, mostly an edge of absorption, by 0.7 eV on average, and was usually too wide.", "The remaining notes are on the crystal's structure and ground state.", "In our tests on oxides, the gap in r²SCAN with a U missed measured ones by 0.5 eV on average, and was about as often too wide as too narrow.", "r²SCAN+U can choose the wrong magnetic order, or give one to a crystal that really has none."], "caution": "Some of these results are doubtful; see the notes after them.", "structure": {"cell": {"a": 4.92, "b": 7.073, "c": 9.824, "alpha": 88.54, "beta": 82.3, "gamma": 88.83}, "sites": [["Fe", "2i", 0.071, 0.1864, 0.2717], ["P", "2i", 0.1076, 0.7499, 0.3956], ["P", "2i", 0.3629, 0.7203, 0.9121], ["Te", "2i", 0.4123, 0.2822, 0.8037], ["O", "2i", 0.1101, 0.75, 0.5478], ["O", "2i", 0.1813, 0.2902, 0.6373], ["O", "2i", 0.2154, 0.8824, 0.8491], ["O", "2i", 0.2416, 0.9245, 0.3177], ["O", "2i", 0.2622, 0.5363, 0.845], ["O", "2i", 0.2767, 0.6973, 0.0699], ["O", "2i", 0.3173, 0.5904, 0.3293], ["O", "2i", 0.3275, 0.2671, 0.1104]], "relaxed_in": "r²SCAN+U (U = 2.5 eV on Fe)", "starting_structure": "a calculated one from the Alexandria database"}, "values": {"refractive_index_at_long_wavelengths": 1.77, "electronic_permittivity": 3.14, "refractive_index_at_589_nm": 1.81, "refractive_index_at_589_nm_by_polarisation": {"at 40° from b": 1.73, "at 50° from b": 1.84, "at 32° from c": 1.85}, "birefringence_at_long_wavelengths": 0.109, "birefringence_at_589_nm": 0.121, "abbe_number": 30, "onset_of_direct_absorption_at_1_per_μm_eV": 3.37, "onset_above_band_gap_eV": 0.26, "onset_of_direct_absorption_at_10_per_μm_eV": 4.96, "direct_absorption_at_589_nm_per_μm": 0, "efficiency_of_an_ideal_solar_cell_0.5_μm_thick_by_direct_absorption_percent": 1.3}, "ground_state": {"method": "r²SCAN+U", "program": "dft", "energy_above_hull_meV_per_atom": 46, "magnetic_order": "antiferromagnetic"}, "notes_on_the_results": {"notes": ["Every transition is moved up by 0.54 eV, which makes the least direct gap 3.10 eV, as in HSE06. That is also its band gap.", "The transition across r²SCAN+U's least direct gap is forbidden or nearly so: its Kane energy 2|p|²/m is under 0.01 eV. The first transition at that point whose mean Kane energy is 1 eV or more lies 2.26 eV higher.", "Some polarisation reaches 1 per μm at 3.18 eV, but from 3.65 to 4.05 eV none does, and only at 4.88 eV do they all. The first polarisation lies at 41° from b and the last at 17° from a, 77° apart. In between, the strongest absorption falls back to 0.00 per μm, at 3.77 eV.", "Up to 10 eV, the mean ε₂, smoothed by 0.1 eV, has a peak of 3.2 at 6.5 eV.", "Sunlight (AM1.5G) offers 1.3 mA/cm² above the band gap of 3.10 eV, of which a film 500 nm thick on a mirror, with no reflection at its front, absorbs 0.5. With only the radiative loss of a perfect absorber with that gap, a film's efficiency would be 1.3%.", "A weaker band lies below the main absorption, and the onset at 1 per μm may be either's."]}, "run_times": {"this_property": ["HSE06 single point with band energies (48 atoms, 18 k-points, bands at 7 k-points, spin-polarised): 2.6 min on 32 vCPUs (AMD EPYC).", "r²SCAN+U single point with independent-particle optics (48 atoms, 60 k-points, 30-point k-mesh for the optics, 344 bands, k·p interpolation between the k-points, spin-polarised): 2.9 min on 16 vCPUs (AMD EPYC).", "r²SCAN+U single point with independent-particle optics (48 atoms, 60 k-points, 1 k-point for the optics, 95 empty bands, spin-polarised): 4.3 min on 16 vCPUs (AMD EPYC).", "Together these used 3.3 vCPU-hours."]}}